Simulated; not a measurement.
{"formula": "Sc2Ti2Sn2N", "space_group": "I4/mmm", "property": "plasma frequency and Fermi velocity", "method": {"name": "r²SCAN", "program": "The DFT code and BoltzTraP2 26.3.1", "known_error": "In our tests on 28 metals, its plasma frequencies missed the measured ones by 13% in the median and were mostly too high, most of all in the magnets Fe and FeSn, at 1.7 and 2.6 times the measured."}, "notes": ["BoltzTraP2 interpolated the bands from 614 irreducible k-points. The sums over the Fermi surface are at 300 K, without spin–orbit coupling, averaged over magnetic domains. The plasma frequency is Drude's, unscreened. All electrons are taken to have one mean free path λ, which isn't calculated. Correlations that make electrons heavier are left out.", "These are the figures of the magnetic order that is given, and can change much with that order."], "caution": "The crystal's structure or ground state is in some doubt; see the notes after the results.", "structure": {"cell": {"a": 4.178, "c": 14.817}, "sites": [["Sc", "4e", 0, 0, 0.154], ["Ti", "4c", 0, 0.5, 0], ["Sn", "4e", 0, 0, 0.3584], ["N", "2a", 0, 0, 0]], "relaxed_in": "r²SCAN", "starting_structure": "a calculated one from the Alexandria database"}, "values": {"plasma_frequency_eV": 2.29, "rms_fermi_velocity_1e5_m_per_s": 2.33, "resistivity_times_mean_free_path_1e-16_ohm_m2": 24.3, "lowest_plasma_frequency_eV": 2.27, "highest_plasma_frequency_eV": 2.32, "resistivity_times_mean_free_path_along_best_axis_1e-16_ohm_m2": 24.1, "resistivity_times_mean_free_path_along_worst_axis_1e-16_ohm_m2": 24.5}, "ground_state": {"method": "r²SCAN", "program": "dft", "energy_above_hull_meV_per_atom": 0, "magnetic_order": "antiferromagnetic"}, "notes_on_the_results": {"notes": ["The plasma frequency is 2.27 eV in the ab plane and 2.32 along c, with a root mean square of 2.29. On their own k-mesh, these sums have 0.68 states per eV and atom at the Fermi level.", "The resistivity times λ is 24.1 × 10⁻¹⁶ Ω m² in the ab plane and 24.5 along c, with a harmonic mean of 24.3.", "The remaining notes are on the crystal's structure and ground state.", "Only some starts reach its moments, and DFT often gives such a metal moments that the real one lacks, so this one's may not be real."]}, "run_times": {"this_property": ["r²SCAN single point with band energies, 5 runs (14 atoms, 400 k-points, spin-polarised): from 49 s (bands at 86 k-points) to 1.7 min (bands at 614 k-points) on 16 vCPUs (AMD EPYC), summing to 5.8 min.", "BoltzTraP2, band interpolation and Boltzmann transport, 3 runs (14 atoms, 14 bands): from 4 s (86 irreducible k-points) to 6 s (614 irreducible k-points) on 4 vCPUs (Intel Xeon), summing to 15 s.", "Together these used 94 vCPU-minutes."]}}